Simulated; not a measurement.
{"material": "amorphous Si₀.₉Ba₀.₁O₁.₆₃N₀.₁₈ on GaN", "family": "amorphous insulators on GaN and silicon carbide", "design": {"channel": "GaN", "host": "Si", "guest": "Ba", "share": 0.1, "nitrogen": 0.1}, "what": "one periodic stack of amorphous Si₀.₉Ba₀.₁O₁.₆₃N₀.₁₈ and GaN(0001), with two interfaces", "formula": "Ba4Ga120H18N128O77Si38", "method": "Quenched from the melt with the learned potential PET-MAD, and partly relaxed in r²SCAN with the channel's inner planes held. The barriers use this stack's line-up, HSE06 edges for the channel, and dielectric-dependent PBE0 edges for the vibrating glass. The channel is two mirrored halves, whose backs are capped with hydrogen and face each other across a gap.", "check_against_measurements": {"summary": "Barriers for holes were compared with 18 photoemission values from three groups, mostly of simple oxides on GaN. A change of insulator within one group's values was 0.63 eV off, against 1.03 eV for predicting no change, but among the metal oxides alone it was hardly better than predicting no change. Barriers for electrons failed the same check (1.6 eV off, no better than no change), and oxynitrides, the interface's own dipole and the other properties are unchecked.", "properties": {"barrier for holes": {"bar": "missed, with an error in a change of 0.63 eV, where 0.5 was allowed and predicting no change gives 1.03", "least_change_taken_as_resolved": "0.65 eV"}}, "failed": {"barrier for electrons": "an error in a change of 1.63 eV, against a bar of 0.50 and 1.60 for predicting no change"}}, "known_limit": "Against 12 measured cases on GaN and SiC, ten of this method's conduction edges were within about 0.8 eV, as often high as low. MgO's was about 3 eV too low, and that of an oxide of Al and Ti 1.5 eV too high. So a change in the barrier for electrons between insulators was no better than predicting none.", "caveats": ["By our own rule, a cell is partly crystallised if its cations' strongest Bragg peak is over half a perfect crystal's. Glassy ones have 0.15 to 0.4 of it, and some lie between.", "The hybrid's gaps of these glasses can miss those of real films by about 2 eV either way. Silica's is 9.9 eV against a measured 8.9 (Afanas'ev and Stesmans, 2000), and MgO's barriers on GaN are 2.3 eV for holes and 0.1 for electrons, against a measured 1.2 and 2.8 (Supardan and colleagues, 2019)."], "against_photoemission": "This very pair wasn't compared. In the check's SiO₂ on GaN, the barrier for holes is within 0.1 eV of the median of 2 series of measurements (whose values span 1.2 eV). Nitrogen moves the valence edge, and this design may miss by another amount.", "quench_ps": 13.8, "partly_crystallised": false, "strongest_bragg_peak_of_the_cations": 0.215, "barriers_ev": {"electrons": 3.071, "holes": 1.075}, "r2scan_gap_at_one_k_point_ev": 1.344, "largest_force_left_ev_angstrom": 0.128, "structure_from_learned_potential": {"lattice_angstrom": [[9.567, 5.524, 0.0], [-9.567, 5.524, 0.0], [0.0, 0.0, 46.639]], "sites_fractional": [["Ga", 0.9993, 0.5009, 0.5982], ["Ga", 0.1633, 0.8314, 0.6024], ["Ga", 0.9975, 0.9972, 0.5987], ["Ga", 0.1731, 0.3456, 0.6025], ["Ga", 0.3427, 0.6699, 0.5975], ["Ga", 0.3228, 0.1601, 0.6037], ["Ga", 0.4926, 0.4837, 0.6039], ["Ga", 0.6545, 0.8226, 0.5997], ["Ga", 0.5002, 0.0091, 0.603], ["Ga", 0.67, 0.3339, 0.6021], ["Ga", 0.8322, 0.6649, 0.6007], ["Ga", 0.8313, 0.1601, 0.6007], ["N", 0.1723, 0.6695, 0.5879], ["N", 0.3294, 0.9983, 0.5885], ["N", 0.1613, 0.171, 0.5883], ["N", 0.3376, 0.498, 0.586], ["N", 0.5041, 0.8458, 0.5869], ["N", 0.4965, 0.3217, 0.5883], ["N", 0.6582, 0.658, 0.5897], ["N", 0.8259, 0.9889, 0.5875], ["N", 0.67, 0.1677, 0.588], ["N", 0.8319, 0.5005, 0.5854], ["N", 0.9977, 0.8313, 0.5868], ["N", 0.9998, 0.3302, 0.5885], ["Ga", 0.1674, 0.668, 0.5457], ["Ga", 0.3331, 0.0003, 0.5466], ["Ga", 0.1673, 0.1683, 0.5461], ["Ga", 0.3341, 0.4984, 0.5451], ["Ga", 0.5012, 0.8365, 0.5452], ["Ga", 0.4997, 0.3315, 0.5466], ["Ga", 0.665, 0.6643, 0.5464], ["Ga", 0.8323, 0.9985, 0.5453], ["Ga", 0.6667, 0.1672, 0.5462], ["Ga", 0.8321, 0.4994, 0.545], ["Ga", 0.9998, 0.8324, 0.5454], ["Ga", 0.0006, 0.3325, 0.546], ["N", 0.0, 0.5, 0.5322], ["N", 0.1667, 0.8333, 0.5322], ["N", 0.0, 0.0, 0.5322], ["N", 0.1667, 0.3333, 0.5322], ["N", 0.3333, 0.6667, 0.5322], ["N", 0.3333, 0.1667, 0.5322], ["N", 0.5, 0.5, 0.5322], ["N", 0.6667, 0.8333, 0.5322], ["N", 0.5, 0.0, 0.5322], ["N", 0.6667, 0.3333, 0.5322], ["N", 0.8333, 0.6667, 0.5322], ["N", 0.8333, 0.1667, 0.5322], ["Ga", 0.0, 0.5, 0.4902], ["Ga", 0.1667, 0.8333, 0.4902], ["Ga", 0.0, 0.0, 0.4902], ["Ga", 0.1667, 0.3333, 0.4902], ["Ga", 0.3333, 0.6667, 0.4902], ["Ga", 0.3333, 0.1667, 0.4902], ["Ga", 0.5, 0.5, 0.4902], ["Ga", 0.6667, 0.8333, 0.4902], ["Ga", 0.5, 0.0, 0.4902], ["Ga", 0.6667, 0.3333, 0.4902], ["Ga", 0.8333, 0.6667, 0.4902], ["Ga", 0.8333, 0.1667, 0.4902], ["N", 0.1667, 0.6667, 0.4765], ["N", 0.3333, 1.0, 0.4765], ["N", 0.1667, 0.1667, 0.4765], ["N", 0.3333, 0.5, 0.4765], ["N", 0.5, 0.8333, 0.4765], ["N", 0.5, 0.3333, 0.4765], ["N", 0.6667, 0.6667, 0.4765], ["N", 0.8333, 1.0, 0.4765], ["N", 0.6667, 0.1667, 0.4765], ["N", 0.8333, 0.5, 0.4765], ["N", 0.0, 0.8333, 0.4765], ["N", 1.0, 0.3333, 0.4765], ["Ga", 0.1667, 0.6667, 0.4345], ["Ga", 0.3333, 1.0, 0.4345], ["Ga", 0.1667, 0.1667, 0.4345], ["Ga", 0.3333, 0.5, 0.4345], ["Ga", 0.5, 0.8333, 0.4345], ["Ga", 0.5, 0.3333, 0.4345], ["Ga", 0.6667, 0.6667, 0.4345], ["Ga", 0.8333, 1.0, 0.4345], ["Ga", 0.6667, 0.1667, 0.4345], ["Ga", 0.8333, 0.5, 0.4345], ["Ga", 0.0, 0.8333, 0.4345], ["Ga", 1.0, 0.3333, 0.4345], ["N", 0.0, 0.5, 0.4208], ["N", 0.1667, 0.8333, 0.4208], ["N", 0.0, 0.0, 0.4208], ["N", 0.1667, 0.3333, 0.4208], ["N", 0.3333, 0.6667, 0.4208], ["N", 0.3333, 0.1667, 0.4208], ["N", 0.5, 0.5, 0.4208], ["N", 0.6667, 0.8333, 0.4208], ["N", 0.5, 0.0, 0.4208], ["N", 0.6667, 0.3333, 0.4208], ["N", 0.8333, 0.6667, 0.4208], ["N", 0.8333, 0.1667, 0.4208], ["Ga", 0.0, 0.5, 0.3788], ["Ga", 0.1667, 0.8333, 0.3788], ["Ga", 0.0, 0.0, 0.3788], ["Ga", 0.1667, 0.3333, 0.3788], ["Ga", 0.3333, 0.6667, 0.3788], ["Ga", 0.3333, 0.1667, 0.3788], ["Ga", 0.5, 0.5, 0.3788], ["Ga", 0.6667, 0.8333, 0.3788], ["Ga", 0.5, 0.0, 0.3788], ["Ga", 0.6667, 0.3333, 0.3788], ["Ga", 0.8333, 0.6667, 0.3788], ["Ga", 0.8333, 0.1667, 0.3788], ["N", 0.1667, 0.6667, 0.3651], ["N", 0.3333, 1.0, 0.3651], ["N", 0.1667, 0.1667, 0.3651], ["N", 0.3333, 0.5, 0.3651], ["N", 0.5, 0.8333, 0.3651], ["N", 0.5, 0.3333, 0.3651], ["N", 0.6667, 0.6667, 0.3651], ["N", 0.8333, 1.0, 0.3651], ["N", 0.6667, 0.1667, 0.3651], ["N", 0.8333, 0.5, 0.3651], ["N", 0.0, 0.8333, 0.3651], ["N", 1.0, 0.3333, 0.3651], ["H", 0.3333, 1.0, 0.3432], ["H", 0.1667, 0.1667, 0.3432], ["H", 0.3333, 0.5, 0.3432], ["H", 0.5, 0.8333, 0.3432], ["H", 0.6667, 0.6667, 0.3432], ["H", 0.6667, 0.1667, 0.3432], ["H", 0.8333, 0.5, 0.3432], ["H", 0.0, 0.8333, 0.3432], ["H", 1.0, 0.3333, 0.3432], ["Ga", 0.9959, 0.4933, 0.9955], ["Ga", 0.163, 0.8349, 0.0014], ["Ga", 0.9991, 0.0066, 0.0022], ["Ga", 0.1734, 0.3331, 0.9992], ["Ga", 0.3318, 0.675, 0.9968], ["Ga", 0.3299, 0.1616, 0.0042], ["Ga", 0.5005, 0.5029, 0.0014], ["Ga", 0.6634, 0.8359, 0.0017], ["Ga", 0.4989, 0.002, 0.9986], ["Ga", 0.6608, 0.3369, 0.9996], ["Ga", 0.8292, 0.6769, 0.9979], ["Ga", 0.8366, 0.1639, 0.0045], ["N", 0.1582, 0.6603, 0.012], ["N", 0.3344, 0.9973, 0.0156], ["N", 0.1667, 0.1689, 0.0161], ["N", 0.3346, 0.509, 0.0125], ["N", 0.4967, 0.8367, 0.0136], ["N", 0.4984, 0.3334, 0.015], ["N", 0.6651, 0.6704, 0.015], ["N", 0.8291, 0.9987, 0.0166], ["N", 0.6692, 0.1717, 0.0117], ["N", 0.8319, 0.5043, 0.0097], ["N", 0.9977, 0.8375, 0.0137], ["N", 0.0035, 0.3335, 0.0124], ["Ga", 0.166, 0.6651, 0.0544], ["Ga", 0.3336, 0.999, 0.0564], ["Ga", 0.1665, 0.1673, 0.0568], ["Ga", 0.3338, 0.5023, 0.0548], ["Ga", 0.4988, 0.8332, 0.0552], ["Ga", 0.5, 0.3338, 0.0564], ["Ga", 0.6671, 0.6674, 0.056], ["Ga", 0.8328, 0.9989, 0.0574], ["Ga", 0.6655, 0.1666, 0.0555], ["Ga", 0.8342, 0.5016, 0.0541], ["Ga", 0.9997, 0.8338, 0.0556], ["Ga", 0.0022, 0.3349, 0.0553], ["N", 0.0, 0.5, 0.0694], ["N", 0.1667, 0.8333, 0.0694], ["N", 0.0, 0.0, 0.0694], ["N", 0.1667, 0.3333, 0.0694], ["N", 0.3333, 0.6667, 0.0694], ["N", 0.3333, 0.1667, 0.0694], ["N", 0.5, 0.5, 0.0694], ["N", 0.6667, 0.8333, 0.0694], ["N", 0.5, 0.0, 0.0694], ["N", 0.6667, 0.3333, 0.0694], ["N", 0.8333, 0.6667, 0.0694], ["N", 0.8333, 0.1667, 0.0694], ["Ga", 0.0, 0.5, 0.1114], ["Ga", 0.1667, 0.8333, 0.1114], ["Ga", 0.0, 0.0, 0.1114], ["Ga", 0.1667, 0.3333, 0.1114], ["Ga", 0.3333, 0.6667, 0.1114], ["Ga", 0.3333, 0.1667, 0.1114], ["Ga", 0.5, 0.5, 0.1114], ["Ga", 0.6667, 0.8333, 0.1114], ["Ga", 0.5, 0.0, 0.1114], ["Ga", 0.6667, 0.3333, 0.1114], ["Ga", 0.8333, 0.6667, 0.1114], ["Ga", 0.8333, 0.1667, 0.1114], ["N", 0.1667, 0.6667, 0.1251], ["N", 0.3333, 1.0, 0.1251], ["N", 0.1667, 0.1667, 0.1251], ["N", 0.3333, 0.5, 0.1251], ["N", 0.5, 0.8333, 0.1251], ["N", 0.5, 0.3333, 0.1251], ["N", 0.6667, 0.6667, 0.1251], ["N", 0.8333, 1.0, 0.1251], ["N", 0.6667, 0.1667, 0.1251], ["N", 0.8333, 0.5, 0.1251], ["N", 0.0, 0.8333, 0.1251], ["N", 1.0, 0.3333, 0.1251], ["Ga", 0.1667, 0.6667, 0.1671], ["Ga", 0.3333, 1.0, 0.1671], ["Ga", 0.1667, 0.1667, 0.1671], ["Ga", 0.3333, 0.5, 0.1671], ["Ga", 0.5, 0.8333, 0.1671], ["Ga", 0.5, 0.3333, 0.1671], ["Ga", 0.6667, 0.6667, 0.1671], ["Ga", 0.8333, 1.0, 0.1671], ["Ga", 0.6667, 0.1667, 0.1671], ["Ga", 0.8333, 0.5, 0.1671], ["Ga", 0.0, 0.8333, 0.1671], ["Ga", 1.0, 0.3333, 0.1671], ["N", 0.0, 0.5, 0.1808], ["N", 0.1667, 0.8333, 0.1808], ["N", 0.0, 0.0, 0.1808], ["N", 0.1667, 0.3333, 0.1808], ["N", 0.3333, 0.6667, 0.1808], ["N", 0.3333, 0.1667, 0.1808], ["N", 0.5, 0.5, 0.1808], ["N", 0.6667, 0.8333, 0.1808], ["N", 0.5, 0.0, 0.1808], ["N", 0.6667, 0.3333, 0.1808], ["N", 0.8333, 0.6667, 0.1808], ["N", 0.8333, 0.1667, 0.1808], ["Ga", 0.0, 0.5, 0.2227], ["Ga", 0.1667, 0.8333, 0.2227], ["Ga", 0.0, 0.0, 0.2227], ["Ga", 0.1667, 0.3333, 0.2227], ["Ga", 0.3333, 0.6667, 0.2227], ["Ga", 0.3333, 0.1667, 0.2227], ["Ga", 0.5, 0.5, 0.2227], ["Ga", 0.6667, 0.8333, 0.2227], ["Ga", 0.5, 0.0, 0.2227], ["Ga", 0.6667, 0.3333, 0.2227], ["Ga", 0.8333, 0.6667, 0.2227], ["Ga", 0.8333, 0.1667, 0.2227], ["N", 0.1667, 0.6667, 0.2365], ["N", 0.3333, 1.0, 0.2365], ["N", 0.1667, 0.1667, 0.2365], ["N", 0.3333, 0.5, 0.2365], ["N", 0.5, 0.8333, 0.2365], ["N", 0.5, 0.3333, 0.2365], ["N", 0.6667, 0.6667, 0.2365], ["N", 0.8333, 1.0, 0.2365], ["N", 0.6667, 0.1667, 0.2365], ["N", 0.8333, 0.5, 0.2365], ["N", 0.0, 0.8333, 0.2365], ["N", 1.0, 0.3333, 0.2365], ["H", 0.3333, 1.0, 0.2583], ["H", 0.1667, 0.1667, 0.2583], ["H", 0.3333, 0.5, 0.2583], ["H", 0.5, 0.8333, 0.2583], ["H", 0.6667, 0.6667, 0.2583], ["H", 0.6667, 0.1667, 0.2583], ["H", 0.8333, 0.5, 0.2583], ["H", 0.0, 0.8333, 0.2583], ["H", 1.0, 0.3333, 0.2583], ["Si", 0.7995, 0.7625, 0.7311], ["O", 0.8754, 0.415, 0.8449], ["O", 0.1367, 0.8522, 0.6405], ["Si", 0.7641, 0.8112, 0.9437], ["O", 0.6906, 0.7569, 0.7072], ["O", 0.0512, 0.2071, 0.7233], ["O", 0.774, 0.0986, 0.8326], ["O", 0.5143, 0.0494, 0.6411], ["O", 0.5202, 0.5837, 0.8752], ["Si", 0.8846, 0.5553, 0.7153], ["O", 0.2984, 0.8656, 0.9141], ["O", 0.7802, 0.5738, 0.8207], ["Si", 0.2979, 0.633, 0.7489], ["Si", 0.8932, 0.5302, 0.8203], ["Si", 0.9035, 0.0594, 0.7221], ["Si", 0.9266, 0.1173, 0.8421], ["O", 0.9846, 0.229, 0.9247], ["N", 0.2561, 0.1361, 0.6429], ["N", 0.921, 0.7234, 0.7182], ["Ba", 0.2624, 0.2877, 0.8749], ["Si", 0.3904, 0.8055, 0.7974], ["O", 0.6104, 0.309, 0.9558], ["Si", 0.3763, 0.2747, 0.6623], ["O", 0.2854, 0.2647, 0.8225], ["O", 0.0659, 0.8729, 0.8901], ["O", 0.5479, 0.072, 0.8568], ["Si", 0.8475, 0.9908, 0.6551], ["O", 0.3951, 0.1276, 0.7703], ["O", 0.4575, 0.4063, 0.6407], ["O", 0.8341, 0.7348, 0.9608], ["O", 0.6162, 0.1103, 0.6954], ["O", 0.6125, 0.1945, 0.8064], ["O", 0.99, 0.517, 0.6364], ["Si", 0.5639, 0.4173, 0.9394], ["O", 0.6311, 0.1767, 0.7508], ["O", 0.4706, 0.2169, 0.6775], ["O", 0.7044, 0.6504, 0.7562], ["O", 0.315, 0.6971, 0.8244], ["O", 0.2958, 0.8728, 0.7873], ["Si", 0.3339, 0.575, 0.6554], ["O", 0.0173, 0.3395, 0.7645], ["N", 0.8844, 0.933, 0.9201], ["O", 0.3045, 0.3167, 0.6893], ["N", 0.481, 0.0116, 0.9576], ["N", 0.2657, 0.4749, 0.7327], ["O", 0.7619, 0.0502, 0.7336], ["O", 0.4899, 0.4509, 0.7298], ["Si", 0.1637, 0.1676, 0.8012], ["O", 0.3505, 0.9355, 0.6853], ["Si", 0.9768, 0.4005, 0.8678], ["Si", 0.1821, 0.6753, 0.8437], ["Si", 0.9118, 0.3214, 0.9319], ["O", 0.2473, 0.8146, 0.863], ["O", 0.3113, 0.741, 0.7242], ["O", 0.8902, 0.5195, 0.6825], ["O", 0.2353, 0.3462, 0.9622], ["O", 0.1344, 0.5413, 0.8649], ["Si", 0.5924, 0.7517, 0.6814], ["O", 0.1072, 0.9672, 0.6899], ["O", 0.9829, 0.0851, 0.9686], ["N", 0.4504, 0.5843, 0.6819], ["Si", 0.6529, 0.6207, 0.8951], ["Si", 0.4943, 0.1665, 0.8752], ["O", 0.6637, 0.4974, 0.9125], ["O", 0.7185, 0.3624, 0.6401], ["Si", 0.2518, 0.9817, 0.7741], ["O", 0.845, 0.1179, 0.6388], ["O", 0.1824, 0.8509, 0.9628], ["Si", 0.8497, 0.5133, 0.6489], ["Si", 0.0511, 0.8943, 0.7213], ["Ba", 0.9994, 0.3461, 0.676], ["Si", 0.5602, 0.2179, 0.7755], ["O", 0.8275, 0.6408, 0.6395], ["O", 0.9747, 0.4357, 0.9571], ["O", 0.5599, 0.5101, 0.9647], ["O", 0.6886, 0.8728, 0.9635], ["O", 0.3393, 0.7307, 0.9582], ["O", 0.9176, 0.3894, 0.9002], ["Si", 0.2224, 0.9039, 0.8878], ["Si", 0.0108, 0.4822, 0.7651], ["O", 0.8998, 0.4681, 0.7884], ["O", 0.5192, 0.3074, 0.8623], ["O", 0.7018, 0.8366, 0.653], ["O", 0.1782, 0.9269, 0.7428], ["O", 0.2588, 0.6567, 0.6711], ["O", 0.6354, 0.7124, 0.9211], ["Si", 0.4912, 0.0815, 0.6737], ["O", 0.9995, 0.5463, 0.7347], ["O", 0.726, 0.4595, 0.7262], ["O", 0.2138, 0.4307, 0.6407], ["O", 0.5197, 0.8443, 0.6868], ["Si", 0.1301, 0.9789, 0.6553], ["O", 0.556, 0.1653, 0.9072], ["Si", 0.9237, 0.8892, 0.8864], ["O", 0.3227, 0.0667, 0.8795], ["Si", 0.355, 0.7944, 0.6916], ["O", 0.8006, 0.7263, 0.8801], ["O", 0.3152, 0.1498, 0.9658], ["O", 0.1545, 0.016, 0.7944], ["Si", 0.5923, 0.1599, 0.9404], ["O", 0.8517, 0.3039, 0.7164], ["O", 0.0116, 0.1397, 0.812], ["Si", 0.6273, 0.4846, 0.7472], ["Si", 0.1354, 0.318, 0.7488], ["O", 0.1735, 0.596, 0.7718], ["O", 0.153, 0.1398, 0.9236], ["O", 0.9766, 0.9709, 0.6412], ["Si", 0.6229, 0.0788, 0.8261], ["O", 0.4088, 0.329, 0.9249], ["O", 0.5366, 0.9276, 0.8103], ["O", 0.4267, 0.7258, 0.7717], ["O", 0.4377, 0.6802, 0.6313], ["Ba", 0.5033, 0.813, 0.8913], ["Si", 0.2743, 0.2413, 0.9464], ["Si", 0.715, 0.1656, 0.7235], ["O", 0.7544, 0.1973, 0.942], ["Ba", 0.5387, 0.4926, 0.8238], ["O", 0.8869, 0.0428, 0.6872], ["Si", 0.993, 0.092, 0.9342], ["Si", 0.3211, 0.8641, 0.9491], ["N", 0.9357, 0.0053, 0.8632], ["Si", 0.3809, 0.4592, 0.7085], ["O", 0.1979, 0.2501, 0.7701], ["O", 0.591, 0.3801, 0.7742], ["O", 0.0544, 0.6595, 0.825], ["O", 0.0034, 0.2739, 0.8588], ["N", 0.9282, 0.9335, 0.7365]]}, "structure_after_r2scan": {"lattice_angstrom": [[9.567, 5.524, 0.0], [-9.567, 5.524, 0.0], [0.0, 0.0, 46.639]], "sites_fractional": [["Ga", 0.0005, 0.4999, 0.5987], ["Ga", 0.1644, 0.8313, 0.6025], ["Ga", 0.9982, 0.9964, 0.5992], ["Ga", 0.1742, 0.3443, 0.603], ["Ga", 0.3434, 0.668, 0.5982], ["Ga", 0.3241, 0.1598, 0.604], ["Ga", 0.4937, 0.483, 0.6044], ["Ga", 0.6552, 0.8217, 0.5998], ["Ga", 0.5005, 0.0075, 0.6029], ["Ga", 0.6711, 0.333, 0.6023], ["Ga", 0.8331, 0.6637, 0.6012], ["Ga", 0.8322, 0.1591, 0.6013], ["N", 0.1734, 0.6688, 0.5882], ["N", 0.3303, 0.9982, 0.5885], ["N", 0.1621, 0.1697, 0.5885], ["N", 0.3383, 0.4968, 0.5863], ["N", 0.5038, 0.8435, 0.587], ["N", 0.4976, 0.3214, 0.5884], ["N", 0.6594, 0.6571, 0.5898], ["N", 0.8269, 0.9882, 0.5877], ["N", 0.671, 0.1667, 0.5881], ["N", 0.8333, 0.4999, 0.5856], ["N", 0.9982, 0.8307, 0.587], ["N", 0.0008, 0.3292, 0.5888], ["Ga", 0.1677, 0.6681, 0.5459], ["Ga", 0.3332, 0.0004, 0.5467], ["Ga", 0.1673, 0.1683, 0.5463], ["Ga", 0.3342, 0.4983, 0.5454], ["Ga", 0.501, 0.8362, 0.5453], ["Ga", 0.4997, 0.3313, 0.5468], ["Ga", 0.6651, 0.664, 0.5465], ["Ga", 0.8325, 0.9986, 0.5455], ["Ga", 0.6669, 0.1672, 0.5464], ["Ga", 0.8323, 0.4995, 0.5451], ["Ga", 0.9998, 0.8323, 0.5456], ["Ga", 0.0007, 0.3324, 0.5463], ["N", 0.0, 0.5, 0.5322], ["N", 0.1667, 0.8333, 0.5322], ["N", 0.0, 0.0, 0.5322], ["N", 0.1667, 0.3333, 0.5322], ["N", 0.3333, 0.6667, 0.5322], ["N", 0.3333, 0.1667, 0.5322], ["N", 0.5, 0.5, 0.5322], ["N", 0.6667, 0.8333, 0.5322], ["N", 0.5, 0.0, 0.5322], ["N", 0.6667, 0.3333, 0.5322], ["N", 0.8333, 0.6667, 0.5322], ["N", 0.8333, 0.1667, 0.5322], ["Ga", 0.0, 0.5, 0.4902], ["Ga", 0.1667, 0.8333, 0.4902], ["Ga", 0.0, 0.0, 0.4902], ["Ga", 0.1667, 0.3333, 0.4902], ["Ga", 0.3333, 0.6667, 0.4902], ["Ga", 0.3333, 0.1667, 0.4902], ["Ga", 0.5, 0.5, 0.4902], ["Ga", 0.6667, 0.8333, 0.4902], ["Ga", 0.5, 0.0, 0.4902], ["Ga", 0.6667, 0.3333, 0.4902], ["Ga", 0.8333, 0.6667, 0.4902], ["Ga", 0.8333, 0.1667, 0.4902], ["N", 0.1667, 0.6667, 0.4765], ["N", 0.3333, 1.0, 0.4765], ["N", 0.1667, 0.1667, 0.4765], ["N", 0.3333, 0.5, 0.4765], ["N", 0.5, 0.8333, 0.4765], ["N", 0.5, 0.3333, 0.4765], ["N", 0.6667, 0.6667, 0.4765], ["N", 0.8333, 1.0, 0.4765], ["N", 0.6667, 0.1667, 0.4765], ["N", 0.8333, 0.5, 0.4765], ["N", 0.0, 0.8333, 0.4765], ["N", 1.0, 0.3333, 0.4765], ["Ga", 0.1667, 0.6667, 0.4345], ["Ga", 0.3333, 1.0, 0.4345], ["Ga", 0.1667, 0.1667, 0.4345], ["Ga", 0.3333, 0.5, 0.4345], ["Ga", 0.5, 0.8333, 0.4345], ["Ga", 0.5, 0.3333, 0.4345], ["Ga", 0.6667, 0.6667, 0.4345], ["Ga", 0.8333, 1.0, 0.4345], ["Ga", 0.6667, 0.1667, 0.4345], ["Ga", 0.8333, 0.5, 0.4345], ["Ga", 0.0, 0.8333, 0.4345], ["Ga", 1.0, 0.3333, 0.4345], ["N", 0.0, 0.5, 0.4208], ["N", 0.1667, 0.8333, 0.4208], ["N", 0.0, 0.0, 0.4208], ["N", 0.1667, 0.3333, 0.4208], ["N", 0.3333, 0.6667, 0.4208], ["N", 0.3333, 0.1667, 0.4208], ["N", 0.5, 0.5, 0.4208], ["N", 0.6667, 0.8333, 0.4208], ["N", 0.5, 0.0, 0.4208], ["N", 0.6667, 0.3333, 0.4208], ["N", 0.8333, 0.6667, 0.4208], ["N", 0.8333, 0.1667, 0.4208], ["Ga", 0.0, 0.5, 0.3788], ["Ga", 0.1667, 0.8333, 0.3788], ["Ga", 0.0, 0.0, 0.3788], ["Ga", 0.1667, 0.3333, 0.3788], ["Ga", 0.3333, 0.6667, 0.3788], ["Ga", 0.3333, 0.1667, 0.3788], ["Ga", 0.5, 0.5, 0.3788], ["Ga", 0.6667, 0.8333, 0.3788], ["Ga", 0.5, 0.0, 0.3788], ["Ga", 0.6667, 0.3333, 0.3788], ["Ga", 0.8333, 0.6667, 0.3788], ["Ga", 0.8333, 0.1667, 0.3788], ["N", 0.1667, 0.6667, 0.3651], ["N", 0.3333, 1.0, 0.3651], ["N", 0.1667, 0.1667, 0.3651], ["N", 0.3333, 0.5, 0.3651], ["N", 0.5, 0.8333, 0.3651], ["N", 0.5, 0.3333, 0.3651], ["N", 0.6667, 0.6667, 0.3651], ["N", 0.8333, 1.0, 0.3651], ["N", 0.6667, 0.1667, 0.3651], ["N", 0.8333, 0.5, 0.3651], ["N", 0.0, 0.8333, 0.3651], ["N", 1.0, 0.3333, 0.3651], ["H", 0.3333, 1.0, 0.3432], ["H", 0.1667, 0.1667, 0.3432], ["H", 0.3333, 0.5, 0.3432], ["H", 0.5, 0.8333, 0.3432], ["H", 0.6667, 0.6667, 0.3432], ["H", 0.6667, 0.1667, 0.3432], ["H", 0.8333, 0.5, 0.3432], ["H", 0.0, 0.8333, 0.3432], ["H", 1.0, 0.3333, 0.3432], ["Ga", 0.9979, 0.4946, 0.9955], ["Ga", 0.1652, 0.8356, 0.001], ["Ga", 0.9992, 0.0077, 0.0021], ["Ga", 0.1752, 0.3343, 0.9993], ["Ga", 0.3338, 0.675, 0.9973], ["Ga", 0.3313, 0.1621, 0.0043], ["Ga", 0.5025, 0.503, 0.0011], ["Ga", 0.6645, 0.8359, 0.0017], ["Ga", 0.501, 0.003, 0.9988], ["Ga", 0.6624, 0.3369, 0.9994], ["Ga", 0.8306, 0.6778, 0.9976], ["Ga", 0.8393, 0.1636, 0.0027], ["N", 0.1599, 0.6611, 0.0122], ["N", 0.336, 0.998, 0.0157], ["N", 0.1678, 0.1693, 0.0161], ["N", 0.3371, 0.5095, 0.0126], ["N", 0.4986, 0.8374, 0.0138], ["N", 0.5003, 0.3339, 0.0149], ["N", 0.6664, 0.6705, 0.0149], ["N", 0.8297, 0.999, 0.0166], ["N", 0.6721, 0.1726, 0.0117], ["N", 0.8334, 0.505, 0.0096], ["N", 0.9999, 0.8389, 0.0134], ["N", 0.0046, 0.3339, 0.0122], ["Ga", 0.1659, 0.6652, 0.0544], ["Ga", 0.3338, 0.999, 0.0564], ["Ga", 0.1665, 0.1673, 0.0567], ["Ga", 0.3342, 0.5024, 0.0548], ["Ga", 0.4992, 0.8334, 0.0553], ["Ga", 0.5003, 0.3339, 0.0563], ["Ga", 0.6672, 0.6675, 0.0559], ["Ga", 0.8326, 0.9992, 0.0572], ["Ga", 0.6663, 0.1668, 0.0552], ["Ga", 0.8342, 0.5017, 0.054], ["Ga", 1.0, 0.834, 0.0553], ["Ga", 0.0018, 0.3345, 0.055], ["N", 0.0, 0.5, 0.0694], ["N", 0.1667, 0.8333, 0.0694], ["N", 0.0, 0.0, 0.0694], ["N", 0.1667, 0.3333, 0.0694], ["N", 0.3333, 0.6667, 0.0694], ["N", 0.3333, 0.1667, 0.0694], ["N", 0.5, 0.5, 0.0694], ["N", 0.6667, 0.8333, 0.0694], ["N", 0.5, 0.0, 0.0694], ["N", 0.6667, 0.3333, 0.0694], ["N", 0.8333, 0.6667, 0.0694], ["N", 0.8333, 0.1667, 0.0694], ["Ga", 0.0, 0.5, 0.1114], ["Ga", 0.1667, 0.8333, 0.1114], ["Ga", 0.0, 0.0, 0.1114], ["Ga", 0.1667, 0.3333, 0.1114], ["Ga", 0.3333, 0.6667, 0.1114], ["Ga", 0.3333, 0.1667, 0.1114], ["Ga", 0.5, 0.5, 0.1114], ["Ga", 0.6667, 0.8333, 0.1114], ["Ga", 0.5, 0.0, 0.1114], ["Ga", 0.6667, 0.3333, 0.1114], ["Ga", 0.8333, 0.6667, 0.1114], ["Ga", 0.8333, 0.1667, 0.1114], ["N", 0.1667, 0.6667, 0.1251], ["N", 0.3333, 1.0, 0.1251], ["N", 0.1667, 0.1667, 0.1251], ["N", 0.3333, 0.5, 0.1251], ["N", 0.5, 0.8333, 0.1251], ["N", 0.5, 0.3333, 0.1251], ["N", 0.6667, 0.6667, 0.1251], ["N", 0.8333, 1.0, 0.1251], ["N", 0.6667, 0.1667, 0.1251], ["N", 0.8333, 0.5, 0.1251], ["N", 0.0, 0.8333, 0.1251], ["N", 1.0, 0.3333, 0.1251], ["Ga", 0.1667, 0.6667, 0.1671], ["Ga", 0.3333, 1.0, 0.1671], ["Ga", 0.1667, 0.1667, 0.1671], ["Ga", 0.3333, 0.5, 0.1671], ["Ga", 0.5, 0.8333, 0.1671], ["Ga", 0.5, 0.3333, 0.1671], ["Ga", 0.6667, 0.6667, 0.1671], ["Ga", 0.8333, 1.0, 0.1671], ["Ga", 0.6667, 0.1667, 0.1671], ["Ga", 0.8333, 0.5, 0.1671], ["Ga", 0.0, 0.8333, 0.1671], ["Ga", 1.0, 0.3333, 0.1671], ["N", 0.0, 0.5, 0.1808], ["N", 0.1667, 0.8333, 0.1808], ["N", 0.0, 0.0, 0.1808], ["N", 0.1667, 0.3333, 0.1808], ["N", 0.3333, 0.6667, 0.1808], ["N", 0.3333, 0.1667, 0.1808], ["N", 0.5, 0.5, 0.1808], ["N", 0.6667, 0.8333, 0.1808], ["N", 0.5, 0.0, 0.1808], ["N", 0.6667, 0.3333, 0.1808], ["N", 0.8333, 0.6667, 0.1808], ["N", 0.8333, 0.1667, 0.1808], ["Ga", 0.0, 0.5, 0.2227], ["Ga", 0.1667, 0.8333, 0.2227], ["Ga", 0.0, 0.0, 0.2227], ["Ga", 0.1667, 0.3333, 0.2227], ["Ga", 0.3333, 0.6667, 0.2227], ["Ga", 0.3333, 0.1667, 0.2227], ["Ga", 0.5, 0.5, 0.2227], ["Ga", 0.6667, 0.8333, 0.2227], ["Ga", 0.5, 0.0, 0.2227], ["Ga", 0.6667, 0.3333, 0.2227], ["Ga", 0.8333, 0.6667, 0.2227], ["Ga", 0.8333, 0.1667, 0.2227], ["N", 0.1667, 0.6667, 0.2365], ["N", 0.3333, 1.0, 0.2365], ["N", 0.1667, 0.1667, 0.2365], ["N", 0.3333, 0.5, 0.2365], ["N", 0.5, 0.8333, 0.2365], ["N", 0.5, 0.3333, 0.2365], ["N", 0.6667, 0.6667, 0.2365], ["N", 0.8333, 1.0, 0.2365], ["N", 0.6667, 0.1667, 0.2365], ["N", 0.8333, 0.5, 0.2365], ["N", 0.0, 0.8333, 0.2365], ["N", 1.0, 0.3333, 0.2365], ["H", 0.3333, 1.0, 0.2583], ["H", 0.1667, 0.1667, 0.2583], ["H", 0.3333, 0.5, 0.2583], ["H", 0.5, 0.8333, 0.2583], ["H", 0.6667, 0.6667, 0.2583], ["H", 0.6667, 0.1667, 0.2583], ["H", 0.8333, 0.5, 0.2583], ["H", 0.0, 0.8333, 0.2583], ["H", 1.0, 0.3333, 0.2583], ["Si", 0.8072, 0.7595, 0.7322], ["O", 0.875, 0.4098, 0.8445], ["O", 0.1391, 0.852, 0.6406], ["Si", 0.7667, 0.8129, 0.9434], ["O", 0.6966, 0.7508, 0.7083], ["O", 0.0539, 0.2049, 0.7234], ["O", 0.7727, 0.0778, 0.8356], ["O", 0.514, 0.0423, 0.6411], ["O", 0.5288, 0.5836, 0.8746], ["Si", 0.8918, 0.5542, 0.7158], ["O", 0.3048, 0.8591, 0.9143], ["O", 0.781, 0.571, 0.8212], ["Si", 0.2999, 0.6278, 0.7498], ["Si", 0.893, 0.5263, 0.8201], ["Si", 0.9066, 0.0567, 0.7228], ["Si", 0.934, 0.1132, 0.843], ["O", 0.9903, 0.2342, 0.9245], ["N", 0.2587, 0.1355, 0.6433], ["N", 0.9308, 0.7225, 0.7195], ["Ba", 0.2558, 0.2702, 0.8749], ["Si", 0.3907, 0.7996, 0.798], ["O", 0.6135, 0.3088, 0.9554], ["Si", 0.3811, 0.2726, 0.6628], ["O", 0.2836, 0.2577, 0.8226], ["O", 0.0716, 0.8685, 0.8937], ["O", 0.5489, 0.0664, 0.8566], ["Si", 0.8494, 0.9891, 0.6559], ["O", 0.3997, 0.124, 0.775], ["O", 0.462, 0.4047, 0.6411], ["O", 0.8372, 0.7375, 0.9608], ["O", 0.6231, 0.1057, 0.6944], ["O", 0.6318, 0.1897, 0.8058], ["O", 0.9913, 0.513, 0.6369], ["Si", 0.5687, 0.4185, 0.9391], ["O", 0.621, 0.1642, 0.7494], ["O", 0.4737, 0.2117, 0.6776], ["O", 0.7131, 0.6472, 0.7573], ["O", 0.315, 0.6921, 0.8251], ["O", 0.2941, 0.8644, 0.7879], ["Si", 0.3395, 0.5718, 0.6562], ["O", 0.0204, 0.3345, 0.7651], ["N", 0.8878, 0.9371, 0.9204], ["O", 0.3113, 0.3137, 0.6902], ["N", 0.4857, 0.0119, 0.9578], ["N", 0.2699, 0.4705, 0.7335], ["O", 0.7638, 0.0454, 0.7342], ["O", 0.4959, 0.4488, 0.7312], ["Si", 0.1619, 0.1598, 0.8015], ["O", 0.3556, 0.9312, 0.6861], ["Si", 0.9755, 0.3967, 0.8677], ["Si", 0.1806, 0.6712, 0.8439], ["Si", 0.9158, 0.3248, 0.932], ["O", 0.2457, 0.8103, 0.8633], ["O", 0.312, 0.7367, 0.7253], ["O", 0.8932, 0.5174, 0.6828], ["O", 0.2411, 0.3491, 0.9626], ["O", 0.1329, 0.5379, 0.8653], ["Si", 0.5981, 0.7476, 0.6828], ["O", 0.1116, 0.9663, 0.6903], ["O", 0.9804, 0.092, 0.9692], ["N", 0.4562, 0.58, 0.6826], ["Si", 0.6611, 0.6235, 0.8948], ["Si", 0.4989, 0.1617, 0.8753], ["O", 0.6707, 0.4998, 0.9125], ["O", 0.7196, 0.361, 0.6403], ["Si", 0.2545, 0.9782, 0.7755], ["O", 0.8476, 0.1161, 0.6393], ["O", 0.1886, 0.8513, 0.9627], ["Si", 0.8518, 0.5108, 0.6494], ["Si", 0.0585, 0.8949, 0.722], ["Ba", 0.0045, 0.3457, 0.6774], ["Si", 0.5666, 0.2114, 0.7762], ["O", 0.831, 0.6394, 0.6399], ["O", 0.98, 0.4409, 0.9569], ["O", 0.5649, 0.5104, 0.9646], ["O", 0.6903, 0.8724, 0.9636], ["O", 0.3432, 0.7288, 0.959], ["O", 0.9155, 0.3874, 0.9001], ["Si", 0.2265, 0.899, 0.889], ["Si", 0.0136, 0.477, 0.7654], ["O", 0.9012, 0.4656, 0.7881], ["O", 0.521, 0.3011, 0.8623], ["O", 0.7053, 0.8343, 0.6544], ["O", 0.1884, 0.933, 0.7432], ["O", 0.2649, 0.6531, 0.6722], ["O", 0.6395, 0.7129, 0.9208], ["Si", 0.4944, 0.0764, 0.6738], ["O", 0.0065, 0.5406, 0.7345], ["O", 0.7329, 0.4592, 0.7265], ["O", 0.2176, 0.4281, 0.6414], ["O", 0.5247, 0.8386, 0.6892], ["Si", 0.1327, 0.9781, 0.6558], ["O", 0.5659, 0.1642, 0.907], ["Si", 0.9362, 0.8933, 0.8876], ["O", 0.3282, 0.0616, 0.8808], ["Si", 0.3599, 0.7903, 0.6929], ["O", 0.8097, 0.7327, 0.8805], ["O", 0.3198, 0.1525, 0.966], ["O", 0.1514, 0.0072, 0.7951], ["Si", 0.5978, 0.1596, 0.9404], ["O", 0.8517, 0.2984, 0.7172], ["O", 0.0101, 0.1356, 0.8117], ["Si", 0.6347, 0.4815, 0.7481], ["Si", 0.1384, 0.3132, 0.7493], ["O", 0.1756, 0.5893, 0.7727], ["O", 0.1549, 0.1402, 0.9249], ["O", 0.9794, 0.9709, 0.6417], ["Si", 0.6287, 0.0703, 0.8267], ["O", 0.4129, 0.3307, 0.9248], ["O", 0.5376, 0.9199, 0.8109], ["O", 0.4285, 0.7204, 0.7725], ["O", 0.4405, 0.6766, 0.6318], ["Ba", 0.4878, 0.7911, 0.8901], ["Si", 0.2796, 0.2445, 0.9466], ["Si", 0.715, 0.1584, 0.7235], ["O", 0.7611, 0.2, 0.9437], ["Ba", 0.537, 0.4818, 0.8238], ["O", 0.8896, 0.0415, 0.6878], ["Si", 0.9947, 0.096, 0.9347], ["Si", 0.3275, 0.8628, 0.9494], ["N", 0.9703, 0.0165, 0.864], ["Si", 0.387, 0.4557, 0.7095], ["O", 0.198, 0.2408, 0.7701], ["O", 0.5993, 0.3743, 0.7747], ["O", 0.0541, 0.6554, 0.825], ["O", 0.0026, 0.2704, 0.859], ["N", 0.9334, 0.9317, 0.7369]]}, "definitions": "The barrier for holes is the channel's valence edge less the insulator's, and that for electrons is the insulator's conduction edge less the channel's. By our own rule, the glass's valence edge passes over one filled level for every 20 anions, which in oxides usually puts it 0.2 to 0.7 eV under the highest, and with nitrogen can put it further. Its conduction edge passes over up to as many empty levels that are spread over fewer than ten atoms.", "run_times": ["r²SCAN and HSE06 on the channel's crystal (4 atoms): 11 s on 16 vCPUs (Intel Xeon).", "melt, quench and vibrations of the glass with PET-MAD, 6 runs (115 atoms): 1,349 to 2,740 s each on 4 vCPUs (AMD EPYC, Intel Xeon).", "r²SCAN relaxation of the glass in the DFT code, 6 runs (115 atoms): 161 to 673 s each on 16 vCPUs (Intel Xeon).", "levels of the glass in the DFT code, once with HSE06 and twice with dielectric-dependent PBE0, 6 runs (115 atoms): 286 to 429 s each on 16 vCPUs (Intel Xeon).", "melt and quench of the insulator on the channel with PET-MAD, 10 runs (295 atoms): 573 to 3,715 s each on 16 vCPUs (AMD EPYC, Intel Xeon).", "r²SCAN relaxation of the stack in the DFT code, 10 runs (385 atoms): 445 to 1,154 s each on 16 vCPUs (Intel Xeon)."]}